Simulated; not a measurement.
{"series": "N atoms in place of O in amorphous In–Ga–Zn oxides with In:Zn = 1:1", "what_changes": "Ga's share of the cations, and the rate of cooling where the members' names differ in it", "about": "These values are gathered from the members' own records, and the series may have further members that aren't given here. A pair of members is compared in the methods that have both. The methods disagree on it if two put it in opposite orders, each by more than any stated margin, and it's otherwise too close to tell if one is within that margin. Signs are counted likewise. A percentage is null where the mean size is within the margin. Agreement between methods doesn't show that they're right.", "quantities": [{"quantity": "the mean over sites of the level (+1/−1) from the conduction edge, in eV", "methods_and_checks": ["Plane-wave PAW DFT in our DFT code, in periodic amorphous cells of about 72 metal atoms that a learned potential quenched and r²SCAN relaxed. r²SCAN found the structures, and the hybrids are single points there. DD-PBE0 has 1/ε∞ of exact exchange, and HISS is a double range-separated hybrid. Each site is an O that was chosen at random, apart from its cell's others. \"HSE06, relaxed\" is no single point, but has each structure converged again in HSE06. At each charge DFT relaxed starting structures about the site. Where a first round of those gave a form of the wanted sort, with an even number of electrons, a learned potential proposed more. The lowest form of that sort was taken, which needn't be the lowest in the cell. Where hops were searched, it then settled, step by step, into any lower minimum that it reaches with its charge kept, either over less than 0.2 eV or, if that minimum is no hop away, by a way no higher than its lowest hop. The film wasn't annealed about it. At −1 it's the ion N³⁻ at the chosen O's site, or within 2.5 Å of it. At 0 that N has one hole, and at +1 it's bonded to a neighbouring O, wherever the two then lie. A lone N with two holes, or one that is bonded to several O, wasn't searched. A single hole counts as trapped if two atoms have at least 0.45 of its spin in r²SCAN, by Hirshfeld's moments. r²SCAN tends to spread a hole, and to distort the film too little about it. It may find none where a hybrid would, and the hybrids' single points may bind one too weakly. That, or a missed form, would make the correlation energy U too low. A formation energy has the Fermi level at the same method's conduction edge, counts N from ½N₂ and O from ½O₂ at rest, and has Kumagai and Oba's correction for a charge's images. A level (q/q′) is the Fermi level at which those charges' lowest forms tie. Unless they say otherwise, levels are counted from the same method's conduction edge in the perfect cell, with its atoms at rest, so a positive one is in the band. The valence edge is that cell's highest filled level, and a level under it means that the holes would rather be in the band. Two charges' forms may lie at different places, and what is calculated from both then includes the energy of that move. A site that has no such form, as one that traps nothing, has no value. Two sites that lead to one form count once. The methods share their sites, so they can agree on a difference that is only the sites' scatter. At 30 sites of ten such defects in three compositions, r²SCAN's search was repeated with up to twice the starts and other random shakes. Of their 55 forms, 51 kept their energy within 0.05 eV. The other four differed by 0.3 to 0.5 eV (20 to 35% of r²SCAN's mean gap), two each way, so a search can miss a lower form. In cells four times as large, relaxed again in r²SCAN at the lower cutoff and with no new search, 55 formation energies moved by 0.13 eV, and 39 levels by 0.12 (root mean squares; both about 9% of that gap). Those of charged added O, of two holes and of two trapped electrons moved by up to 0.5. At the same structures, 16 r²SCAN levels differed in VASP by 0.04 eV, and 47 formation energies by 0.08 (root mean squares; 3 and 6% of that gap). From each method's conduction edge, 27 two-electron levels of added O, and of N, F or Cl in an O's place, lay on average 0.60 eV higher in r²SCAN than in the RPA with G₀W₀'s edge, and 0.42 higher in HSE06 (20 and 14% of G₀W₀'s gap). DD-PBE0's and HISS's differed from the RPA's by 2 and 4% of it (root mean squares). No energy or level of this defect in an amorphous film was compared with a measurement, so those and their trends with composition are unchecked. In crystals, the enthalpies of making Zn₃N₂, GaN and InN from their metals' oxides and N₂, with O₂ given off, were compared with measured ones, at 298 K and with r²SCAN's harmonic modes. HSE06's were 8% too low (0.39 eV for each N; a root mean square), which misses our bar of 0.2 eV, DD-PBE0's 8%, r²SCAN's 6% and HISS's 3%. HSE06's changes between metals were off by 22% of the measured changes, within our bar of 50%. In crystalline ZnO, the (0/−1) level's depth under the conduction edge was compared with a measured optical threshold. HSE06's was 45% too shallow (0.95 eV), which misses our bar of 0.3 eV, r²SCAN's 72%, DD-PBE0's 30% and HISS's 27%, though a threshold can overstate a level's depth. There HSE06 puts most of the neutral form's hole on N, as is observed. The level's change between oxides is unchecked. HSE06's gap of amorphous InGaZnO₄ is 21% under measured ones, and DD-PBE0's and HISS's are 8 to 9% over."], "members": [{"member": "In:Ga:Zn = 1:0:1, cooled at 10 K/ps", "note": "Over 14 of 14 sites, with a standard error of about 0.07.", "r²SCAN": -0.33, "HSE06": -0.48, "DD-PBE0": -0.78, "HISS": -0.9}, {"member": "In:Ga:Zn = 2:1:2, cooled at 10 K/ps", "note": "Over 12 of 14 sites, with a standard error of about 0.08.", "r²SCAN": -0.47, "HSE06": -0.64, "DD-PBE0": -1.01, "HISS": -1.05, "HSE06, relaxed": -0.67}, {"member": "In:Ga:Zn = 1:1:1, cooled at 10 K/ps", "note": "Over 31 of 32 sites, with a standard error of about 0.04.", "r²SCAN": -0.74, "HSE06": -0.93, "DD-PBE0": -1.34, "HISS": -1.34, "HSE06, relaxed": -0.96}, {"member": "In:Ga:Zn = 1:2:1, cooled at 10 K/ps", "note": "Over 16 of 16 sites, with a standard error of about 0.06.", "r²SCAN": -0.76, "HSE06": -0.97, "DD-PBE0": -1.43, "HISS": -1.4, "HSE06, relaxed": -0.99}, {"member": "In:Ga:Zn = 1:4:1, cooled at 10 K/ps", "note": "Over 16 of 16 sites, with a standard error of about 0.06.", "r²SCAN": -0.89, "HSE06": -1.08, "DD-PBE0": -1.56, "HISS": -1.49, "HSE06, relaxed": -1.11}], "agreement": {"margin": 0.11, "all methods": {"on_each_member's_sign": {"agree": 5, "disagree": 0}, "on_each_pair's_order": {"agree": 8, "disagree": 0, "too_close_to_tell": 2}}, "HSE06 against r²SCAN": {"on_each_member's_sign": {"agree": 5, "disagree": 0}, "on_each_pair's_order": {"agree": 8, "disagree": 0, "too_close_to_tell": 2}, "mean_difference": -0.182, "mean_absolute_difference_as_percent_of_the_mean_size": 28.5, "mean_absolute_difference_in_changes_between_members_as_percent_of_their_mean_size": 9.9}, "DD-PBE0 against r²SCAN": {"on_each_member's_sign": {"agree": 5, "disagree": 0}, "on_each_pair's_order": {"agree": 9, "disagree": 0, "too_close_to_tell": 1}, "mean_difference": -0.586, "mean_absolute_difference_as_percent_of_the_mean_size": 91.8, "mean_absolute_difference_in_changes_between_members_as_percent_of_their_mean_size": 40.4}, "HISS against r²SCAN": {"on_each_member's_sign": {"agree": 5, "disagree": 0}, "on_each_pair's_order": {"agree": 8, "disagree": 0, "too_close_to_tell": 2}, "mean_difference": -0.598, "mean_absolute_difference_as_percent_of_the_mean_size": 93.7, "mean_absolute_difference_in_changes_between_members_as_percent_of_their_mean_size": 11.3}, "HSE06, relaxed against r²SCAN": {"on_each_member's_sign": {"agree": 4, "disagree": 0}, "on_each_pair's_order": {"agree": 5, "disagree": 0, "too_close_to_tell": 1}, "mean_difference": -0.218, "mean_absolute_difference_as_percent_of_the_mean_size": 30.4, "mean_absolute_difference_in_changes_between_members_as_percent_of_their_mean_size": 7.0}}}, {"quantity": "the mean over sites of the level (+1/0) from the conduction edge, in eV", "methods_and_checks": ["Plane-wave PAW DFT in our DFT code, in periodic amorphous cells of about 72 metal atoms that a learned potential quenched and r²SCAN relaxed. r²SCAN found the structures, and the hybrids are single points there. DD-PBE0 has 1/ε∞ of exact exchange, and HISS is a double range-separated hybrid. Each site is an O that was chosen at random, apart from its cell's others. \"HSE06, relaxed\" is no single point, but has each structure converged again in HSE06. At each charge DFT relaxed starting structures about the site. Where a first round of those gave a form of the wanted sort, with an even number of electrons, a learned potential proposed more. The lowest form of that sort was taken, which needn't be the lowest in the cell. Where hops were searched, it then settled, step by step, into any lower minimum that it reaches with its charge kept, either over less than 0.2 eV or, if that minimum is no hop away, by a way no higher than its lowest hop. The film wasn't annealed about it. At −1 it's the ion N³⁻ at the chosen O's site, or within 2.5 Å of it. At 0 that N has one hole, and at +1 it's bonded to a neighbouring O, wherever the two then lie. A lone N with two holes, or one that is bonded to several O, wasn't searched. A single hole counts as trapped if two atoms have at least 0.45 of its spin in r²SCAN, by Hirshfeld's moments. r²SCAN tends to spread a hole, and to distort the film too little about it. It may find none where a hybrid would, and the hybrids' single points may bind one too weakly. That, or a missed form, would make the correlation energy U too low. A formation energy has the Fermi level at the same method's conduction edge, counts N from ½N₂ and O from ½O₂ at rest, and has Kumagai and Oba's correction for a charge's images. A level (q/q′) is the Fermi level at which those charges' lowest forms tie. Unless they say otherwise, levels are counted from the same method's conduction edge in the perfect cell, with its atoms at rest, so a positive one is in the band. The valence edge is that cell's highest filled level, and a level under it means that the holes would rather be in the band. Two charges' forms may lie at different places, and what is calculated from both then includes the energy of that move. A site that has no such form, as one that traps nothing, has no value. Two sites that lead to one form count once. The methods share their sites, so they can agree on a difference that is only the sites' scatter. At 30 sites of ten such defects in three compositions, r²SCAN's search was repeated with up to twice the starts and other random shakes. Of their 55 forms, 51 kept their energy within 0.05 eV. The other four differed by 0.3 to 0.5 eV (20 to 35% of r²SCAN's mean gap), two each way, so a search can miss a lower form. In cells four times as large, relaxed again in r²SCAN at the lower cutoff and with no new search, 55 formation energies moved by 0.13 eV, and 39 levels by 0.12 (root mean squares; both about 9% of that gap). Those of charged added O, of two holes and of two trapped electrons moved by up to 0.5. At the same structures, 16 r²SCAN levels differed in VASP by 0.04 eV, and 47 formation energies by 0.08 (root mean squares; 3 and 6% of that gap). From each method's conduction edge, 27 two-electron levels of added O, and of N, F or Cl in an O's place, lay on average 0.60 eV higher in r²SCAN than in the RPA with G₀W₀'s edge, and 0.42 higher in HSE06 (20 and 14% of G₀W₀'s gap). DD-PBE0's and HISS's differed from the RPA's by 2 and 4% of it (root mean squares). No energy or level of this defect in an amorphous film was compared with a measurement, so those and their trends with composition are unchecked. In crystals, the enthalpies of making Zn₃N₂, GaN and InN from their metals' oxides and N₂, with O₂ given off, were compared with measured ones, at 298 K and with r²SCAN's harmonic modes. HSE06's were 8% too low (0.39 eV for each N; a root mean square), which misses our bar of 0.2 eV, DD-PBE0's 8%, r²SCAN's 6% and HISS's 3%. HSE06's changes between metals were off by 22% of the measured changes, within our bar of 50%. In crystalline ZnO, the (0/−1) level's depth under the conduction edge was compared with a measured optical threshold. HSE06's was 45% too shallow (0.95 eV), which misses our bar of 0.3 eV, r²SCAN's 72%, DD-PBE0's 30% and HISS's 27%, though a threshold can overstate a level's depth. There HSE06 puts most of the neutral form's hole on N, as is observed. The level's change between oxides is unchecked. HSE06's gap of amorphous InGaZnO₄ is 21% under measured ones, and DD-PBE0's and HISS's are 8 to 9% over."], "members": [{"member": "In:Ga:Zn = 1:0:1, cooled at 10 K/ps", "note": "Over 14 of 14 sites, with a standard error of about 0.12.", "r²SCAN": -0.47, "HSE06": -0.47, "DD-PBE0": -0.77, "HISS": -1.02}, {"member": "In:Ga:Zn = 2:1:2, cooled at 10 K/ps", "note": "Over 14 of 14 sites, with a standard error of about 0.11.", "r²SCAN": -0.57, "HSE06": -0.58, "DD-PBE0": -0.96, "HISS": -1.11}, {"member": "In:Ga:Zn = 1:1:1, cooled at 10 K/ps", "note": "Over 31 of 32 sites, with a standard error of about 0.07.", "r²SCAN": -0.95, "HSE06": -1.0, "DD-PBE0": -1.43, "HISS": -1.54, "HSE06, relaxed": -1.03}, {"member": "In:Ga:Zn = 1:2:1, cooled at 10 K/ps", "note": "Over 15 of 16 sites, with a standard error of about 0.14.", "r²SCAN": -0.92, "HSE06": -0.99, "DD-PBE0": -1.48, "HISS": -1.58, "HSE06, relaxed": -1.01}, {"member": "In:Ga:Zn = 1:4:1, cooled at 10 K/ps", "note": "Over 16 of 16 sites, with a standard error of about 0.10.", "r²SCAN": -1.04, "HSE06": -1.08, "DD-PBE0": -1.58, "HISS": -1.57, "HSE06, relaxed": -1.1}], "agreement": {"margin": 0.19, "all methods": {"on_each_member's_sign": {"agree": 5, "disagree": 0}, "on_each_pair's_order": {"agree": 6, "disagree": 0, "too_close_to_tell": 4}}, "HSE06 against r²SCAN": {"on_each_member's_sign": {"agree": 5, "disagree": 0}, "on_each_pair's_order": {"agree": 6, "disagree": 0, "too_close_to_tell": 4}, "mean_difference": -0.034, "mean_absolute_difference_as_percent_of_the_mean_size": 4.3, "mean_absolute_difference_in_changes_between_members_as_percent_of_their_mean_size": 11.8}, "DD-PBE0 against r²SCAN": {"on_each_member's_sign": {"agree": 5, "disagree": 0}, "on_each_pair's_order": {"agree": 6, "disagree": 0, "too_close_to_tell": 4}, "mean_difference": -0.454, "mean_absolute_difference_as_percent_of_the_mean_size": 57.5, "mean_absolute_difference_in_changes_between_members_as_percent_of_their_mean_size": 44.1}, "HISS against r²SCAN": {"on_each_member's_sign": {"agree": 5, "disagree": 0}, "on_each_pair's_order": {"agree": 6, "disagree": 0, "too_close_to_tell": 4}, "mean_difference": -0.574, "mean_absolute_difference_as_percent_of_the_mean_size": 72.7, "mean_absolute_difference_in_changes_between_members_as_percent_of_their_mean_size": 20.4}, "HSE06, relaxed against r²SCAN": {"on_each_member's_sign": {"agree": 3, "disagree": 0}, "on_each_pair's_order": {"agree": 0, "disagree": 0, "too_close_to_tell": 3}, "mean_difference": -0.0767, "mean_absolute_difference_as_percent_of_the_mean_size": 7.9, "mean_absolute_difference_in_changes_between_members_as_percent_of_their_mean_size": null}}}, {"quantity": "the mean over sites of the level (0/−1) from the conduction edge, in eV", "methods_and_checks": ["Plane-wave PAW DFT in our DFT code, in periodic amorphous cells of about 72 metal atoms that a learned potential quenched and r²SCAN relaxed. r²SCAN found the structures, and the hybrids are single points there. DD-PBE0 has 1/ε∞ of exact exchange, and HISS is a double range-separated hybrid. Each site is an O that was chosen at random, apart from its cell's others. \"HSE06, relaxed\" is no single point, but has each structure converged again in HSE06. At each charge DFT relaxed starting structures about the site. Where a first round of those gave a form of the wanted sort, with an even number of electrons, a learned potential proposed more. The lowest form of that sort was taken, which needn't be the lowest in the cell. Where hops were searched, it then settled, step by step, into any lower minimum that it reaches with its charge kept, either over less than 0.2 eV or, if that minimum is no hop away, by a way no higher than its lowest hop. The film wasn't annealed about it. At −1 it's the ion N³⁻ at the chosen O's site, or within 2.5 Å of it. At 0 that N has one hole, and at +1 it's bonded to a neighbouring O, wherever the two then lie. A lone N with two holes, or one that is bonded to several O, wasn't searched. A single hole counts as trapped if two atoms have at least 0.45 of its spin in r²SCAN, by Hirshfeld's moments. r²SCAN tends to spread a hole, and to distort the film too little about it. It may find none where a hybrid would, and the hybrids' single points may bind one too weakly. That, or a missed form, would make the correlation energy U too low. A formation energy has the Fermi level at the same method's conduction edge, counts N from ½N₂ and O from ½O₂ at rest, and has Kumagai and Oba's correction for a charge's images. A level (q/q′) is the Fermi level at which those charges' lowest forms tie. Unless they say otherwise, levels are counted from the same method's conduction edge in the perfect cell, with its atoms at rest, so a positive one is in the band. The valence edge is that cell's highest filled level, and a level under it means that the holes would rather be in the band. Two charges' forms may lie at different places, and what is calculated from both then includes the energy of that move. A site that has no such form, as one that traps nothing, has no value. Two sites that lead to one form count once. The methods share their sites, so they can agree on a difference that is only the sites' scatter. At 30 sites of ten such defects in three compositions, r²SCAN's search was repeated with up to twice the starts and other random shakes. Of their 55 forms, 51 kept their energy within 0.05 eV. The other four differed by 0.3 to 0.5 eV (20 to 35% of r²SCAN's mean gap), two each way, so a search can miss a lower form. In cells four times as large, relaxed again in r²SCAN at the lower cutoff and with no new search, 55 formation energies moved by 0.13 eV, and 39 levels by 0.12 (root mean squares; both about 9% of that gap). Those of charged added O, of two holes and of two trapped electrons moved by up to 0.5. At the same structures, 16 r²SCAN levels differed in VASP by 0.04 eV, and 47 formation energies by 0.08 (root mean squares; 3 and 6% of that gap). From each method's conduction edge, 27 two-electron levels of added O, and of N, F or Cl in an O's place, lay on average 0.60 eV higher in r²SCAN than in the RPA with G₀W₀'s edge, and 0.42 higher in HSE06 (20 and 14% of G₀W₀'s gap). DD-PBE0's and HISS's differed from the RPA's by 2 and 4% of it (root mean squares). No energy or level of this defect in an amorphous film was compared with a measurement, so those and their trends with composition are unchecked. In crystals, the enthalpies of making Zn₃N₂, GaN and InN from their metals' oxides and N₂, with O₂ given off, were compared with measured ones, at 298 K and with r²SCAN's harmonic modes. HSE06's were 8% too low (0.39 eV for each N; a root mean square), which misses our bar of 0.2 eV, DD-PBE0's 8%, r²SCAN's 6% and HISS's 3%. HSE06's changes between metals were off by 22% of the measured changes, within our bar of 50%. In crystalline ZnO, the (0/−1) level's depth under the conduction edge was compared with a measured optical threshold. HSE06's was 45% too shallow (0.95 eV), which misses our bar of 0.3 eV, r²SCAN's 72%, DD-PBE0's 30% and HISS's 27%, though a threshold can overstate a level's depth. There HSE06 puts most of the neutral form's hole on N, as is observed. The level's change between oxides is unchecked. HSE06's gap of amorphous InGaZnO₄ is 21% under measured ones, and DD-PBE0's and HISS's are 8 to 9% over."], "members": [{"member": "In:Ga:Zn = 1:0:1, cooled at 10 K/ps", "note": "Over 14 of 14 sites, with a standard error of about 0.07.", "r²SCAN": -0.19, "HSE06": -0.49, "DD-PBE0": -0.78, "HISS": -0.77}, {"member": "In:Ga:Zn = 2:1:2, cooled at 10 K/ps", "note": "Over 12 of 14 sites, with a standard error of about 0.11.", "r²SCAN": -0.44, "HSE06": -0.77, "DD-PBE0": -1.12, "HISS": -1.06, "HSE06, relaxed": -0.79}, {"member": "In:Ga:Zn = 1:1:1, cooled at 10 K/ps", "note": "Over 32 of 32 sites, with a standard error of about 0.06.", "r²SCAN": -0.51, "HSE06": -0.84, "DD-PBE0": -1.23, "HISS": -1.12, "HSE06, relaxed": -0.87}, {"member": "In:Ga:Zn = 1:2:1, cooled at 10 K/ps", "note": "Over 15 of 16 sites, with a standard error of about 0.10.", "r²SCAN": -0.61, "HSE06": -0.95, "DD-PBE0": -1.38, "HISS": -1.23, "HSE06, relaxed": -0.99}, {"member": "In:Ga:Zn = 1:4:1, cooled at 10 K/ps", "note": "Over 16 of 16 sites, with a standard error of about 0.11.", "r²SCAN": -0.74, "HSE06": -1.09, "DD-PBE0": -1.54, "HISS": -1.41, "HSE06, relaxed": -1.12}], "agreement": {"margin": 0.15, "all methods": {"on_each_member's_sign": {"agree": 5, "disagree": 0}, "on_each_pair's_order": {"agree": 7, "disagree": 0, "too_close_to_tell": 3}}, "HSE06 against r²SCAN": {"on_each_member's_sign": {"agree": 5, "disagree": 0}, "on_each_pair's_order": {"agree": 7, "disagree": 0, "too_close_to_tell": 3}, "mean_difference": -0.33, "mean_absolute_difference_as_percent_of_the_mean_size": 66.3, "mean_absolute_difference_in_changes_between_members_as_percent_of_their_mean_size": 8.7}, "DD-PBE0 against r²SCAN": {"on_each_member's_sign": {"agree": 5, "disagree": 0}, "on_each_pair's_order": {"agree": 7, "disagree": 0, "too_close_to_tell": 3}, "mean_difference": -0.712, "mean_absolute_difference_as_percent_of_the_mean_size": 143.0, "mean_absolute_difference_in_changes_between_members_as_percent_of_their_mean_size": 40.2}, "HISS against r²SCAN": {"on_each_member's_sign": {"agree": 5, "disagree": 0}, "on_each_pair's_order": {"agree": 7, "disagree": 0, "too_close_to_tell": 3}, "mean_difference": -0.62, "mean_absolute_difference_as_percent_of_the_mean_size": 124.5, "mean_absolute_difference_in_changes_between_members_as_percent_of_their_mean_size": 15.0}, "HSE06, relaxed against r²SCAN": {"on_each_member's_sign": {"agree": 4, "disagree": 0}, "on_each_pair's_order": {"agree": 3, "disagree": 0, "too_close_to_tell": 3}, "mean_difference": -0.368, "mean_absolute_difference_as_percent_of_the_mean_size": 63.9, "mean_absolute_difference_in_changes_between_members_as_percent_of_their_mean_size": 11.0}}}, {"quantity": "the mean over sites of the level (+1/−1) over the valence edge, in eV", "methods_and_checks": ["Plane-wave PAW DFT in our DFT code, in periodic amorphous cells of about 72 metal atoms that a learned potential quenched and r²SCAN relaxed. r²SCAN found the structures, and the hybrids are single points there. DD-PBE0 has 1/ε∞ of exact exchange, and HISS is a double range-separated hybrid. Each site is an O that was chosen at random, apart from its cell's others. \"HSE06, relaxed\" is no single point, but has each structure converged again in HSE06. At each charge DFT relaxed starting structures about the site. Where a first round of those gave a form of the wanted sort, with an even number of electrons, a learned potential proposed more. The lowest form of that sort was taken, which needn't be the lowest in the cell. Where hops were searched, it then settled, step by step, into any lower minimum that it reaches with its charge kept, either over less than 0.2 eV or, if that minimum is no hop away, by a way no higher than its lowest hop. The film wasn't annealed about it. At −1 it's the ion N³⁻ at the chosen O's site, or within 2.5 Å of it. At 0 that N has one hole, and at +1 it's bonded to a neighbouring O, wherever the two then lie. A lone N with two holes, or one that is bonded to several O, wasn't searched. A single hole counts as trapped if two atoms have at least 0.45 of its spin in r²SCAN, by Hirshfeld's moments. r²SCAN tends to spread a hole, and to distort the film too little about it. It may find none where a hybrid would, and the hybrids' single points may bind one too weakly. That, or a missed form, would make the correlation energy U too low. A formation energy has the Fermi level at the same method's conduction edge, counts N from ½N₂ and O from ½O₂ at rest, and has Kumagai and Oba's correction for a charge's images. A level (q/q′) is the Fermi level at which those charges' lowest forms tie. Unless they say otherwise, levels are counted from the same method's conduction edge in the perfect cell, with its atoms at rest, so a positive one is in the band. The valence edge is that cell's highest filled level, and a level under it means that the holes would rather be in the band. Two charges' forms may lie at different places, and what is calculated from both then includes the energy of that move. A site that has no such form, as one that traps nothing, has no value. Two sites that lead to one form count once. The methods share their sites, so they can agree on a difference that is only the sites' scatter. At 30 sites of ten such defects in three compositions, r²SCAN's search was repeated with up to twice the starts and other random shakes. Of their 55 forms, 51 kept their energy within 0.05 eV. The other four differed by 0.3 to 0.5 eV (20 to 35% of r²SCAN's mean gap), two each way, so a search can miss a lower form. In cells four times as large, relaxed again in r²SCAN at the lower cutoff and with no new search, 55 formation energies moved by 0.13 eV, and 39 levels by 0.12 (root mean squares; both about 9% of that gap). Those of charged added O, of two holes and of two trapped electrons moved by up to 0.5. At the same structures, 16 r²SCAN levels differed in VASP by 0.04 eV, and 47 formation energies by 0.08 (root mean squares; 3 and 6% of that gap). From each method's conduction edge, 27 two-electron levels of added O, and of N, F or Cl in an O's place, lay on average 0.60 eV higher in r²SCAN than in the RPA with G₀W₀'s edge, and 0.42 higher in HSE06 (20 and 14% of G₀W₀'s gap). DD-PBE0's and HISS's differed from the RPA's by 2 and 4% of it (root mean squares). No energy or level of this defect in an amorphous film was compared with a measurement, so those and their trends with composition are unchecked. In crystals, the enthalpies of making Zn₃N₂, GaN and InN from their metals' oxides and N₂, with O₂ given off, were compared with measured ones, at 298 K and with r²SCAN's harmonic modes. HSE06's were 8% too low (0.39 eV for each N; a root mean square), which misses our bar of 0.2 eV, DD-PBE0's 8%, r²SCAN's 6% and HISS's 3%. HSE06's changes between metals were off by 22% of the measured changes, within our bar of 50%. In crystalline ZnO, the (0/−1) level's depth under the conduction edge was compared with a measured optical threshold. HSE06's was 45% too shallow (0.95 eV), which misses our bar of 0.3 eV, r²SCAN's 72%, DD-PBE0's 30% and HISS's 27%, though a threshold can overstate a level's depth. There HSE06 puts most of the neutral form's hole on N, as is observed. The level's change between oxides is unchecked. HSE06's gap of amorphous InGaZnO₄ is 21% under measured ones, and DD-PBE0's and HISS's are 8 to 9% over."], "members": [{"member": "In:Ga:Zn = 1:0:1, cooled at 10 K/ps", "note": "Over 14 of 14 sites, with a standard error of about 0.08.", "r²SCAN": 0.56, "HSE06": 1.49, "DD-PBE0": 1.86, "HISS": 1.96}, {"member": "In:Ga:Zn = 2:1:2, cooled at 10 K/ps", "note": "Over 12 of 14 sites, with a standard error of about 0.08.", "r²SCAN": 0.74, "HSE06": 1.67, "DD-PBE0": 2.15, "HISS": 2.17, "HSE06, relaxed": 1.7}, {"member": "In:Ga:Zn = 1:1:1, cooled at 10 K/ps", "note": "Over 31 of 32 sites, with a standard error of about 0.04.", "r²SCAN": 0.63, "HSE06": 1.56, "DD-PBE0": 2.09, "HISS": 2.05, "HSE06, relaxed": 1.58}, {"member": "In:Ga:Zn = 1:2:1, cooled at 10 K/ps", "note": "Over 16 of 16 sites, with a standard error of about 0.06.", "r²SCAN": 0.83, "HSE06": 1.77, "DD-PBE0": 2.38, "HISS": 2.28, "HSE06, relaxed": 1.79}, {"member": "In:Ga:Zn = 1:4:1, cooled at 10 K/ps", "note": "Over 16 of 16 sites, with a standard error of about 0.05.", "r²SCAN": 0.92, "HSE06": 1.88, "DD-PBE0": 2.55, "HISS": 2.43, "HSE06, relaxed": 1.9}], "agreement": {"margin": 0.12, "all methods": {"on_each_member's_sign": {"agree": 5, "disagree": 0}, "on_each_pair's_order": {"agree": 6, "disagree": 0, "too_close_to_tell": 4}}, "HSE06 against r²SCAN": {"on_each_member's_sign": {"agree": 5, "disagree": 0}, "on_each_pair's_order": {"agree": 6, "disagree": 0, "too_close_to_tell": 4}, "mean_difference": 0.938, "mean_absolute_difference_as_percent_of_the_mean_size": 127.4, "mean_absolute_difference_in_changes_between_members_as_percent_of_their_mean_size": 7.6}, "DD-PBE0 against r²SCAN": {"on_each_member's_sign": {"agree": 5, "disagree": 0}, "on_each_pair's_order": {"agree": 6, "disagree": 0, "too_close_to_tell": 4}, "mean_difference": 1.47, "mean_absolute_difference_as_percent_of_the_mean_size": 199.7, "mean_absolute_difference_in_changes_between_members_as_percent_of_their_mean_size": 87.0}, "HISS against r²SCAN": {"on_each_member's_sign": {"agree": 5, "disagree": 0}, "on_each_pair's_order": {"agree": 6, "disagree": 0, "too_close_to_tell": 4}, "mean_difference": 1.44, "mean_absolute_difference_as_percent_of_the_mean_size": 195.9, "mean_absolute_difference_in_changes_between_members_as_percent_of_their_mean_size": 27.2}, "HSE06, relaxed against r²SCAN": {"on_each_member's_sign": {"agree": 4, "disagree": 0}, "on_each_pair's_order": {"agree": 3, "disagree": 0, "too_close_to_tell": 3}, "mean_difference": 0.963, "mean_absolute_difference_as_percent_of_the_mean_size": 123.4, "mean_absolute_difference_in_changes_between_members_as_percent_of_their_mean_size": 9.4}}}, {"quantity": "the mean over sites of the level (+1/0) over the valence edge, in eV", "methods_and_checks": ["Plane-wave PAW DFT in our DFT code, in periodic amorphous cells of about 72 metal atoms that a learned potential quenched and r²SCAN relaxed. r²SCAN found the structures, and the hybrids are single points there. DD-PBE0 has 1/ε∞ of exact exchange, and HISS is a double range-separated hybrid. Each site is an O that was chosen at random, apart from its cell's others. \"HSE06, relaxed\" is no single point, but has each structure converged again in HSE06. At each charge DFT relaxed starting structures about the site. Where a first round of those gave a form of the wanted sort, with an even number of electrons, a learned potential proposed more. The lowest form of that sort was taken, which needn't be the lowest in the cell. Where hops were searched, it then settled, step by step, into any lower minimum that it reaches with its charge kept, either over less than 0.2 eV or, if that minimum is no hop away, by a way no higher than its lowest hop. The film wasn't annealed about it. At −1 it's the ion N³⁻ at the chosen O's site, or within 2.5 Å of it. At 0 that N has one hole, and at +1 it's bonded to a neighbouring O, wherever the two then lie. A lone N with two holes, or one that is bonded to several O, wasn't searched. A single hole counts as trapped if two atoms have at least 0.45 of its spin in r²SCAN, by Hirshfeld's moments. r²SCAN tends to spread a hole, and to distort the film too little about it. It may find none where a hybrid would, and the hybrids' single points may bind one too weakly. That, or a missed form, would make the correlation energy U too low. A formation energy has the Fermi level at the same method's conduction edge, counts N from ½N₂ and O from ½O₂ at rest, and has Kumagai and Oba's correction for a charge's images. A level (q/q′) is the Fermi level at which those charges' lowest forms tie. Unless they say otherwise, levels are counted from the same method's conduction edge in the perfect cell, with its atoms at rest, so a positive one is in the band. The valence edge is that cell's highest filled level, and a level under it means that the holes would rather be in the band. Two charges' forms may lie at different places, and what is calculated from both then includes the energy of that move. A site that has no such form, as one that traps nothing, has no value. Two sites that lead to one form count once. The methods share their sites, so they can agree on a difference that is only the sites' scatter. At 30 sites of ten such defects in three compositions, r²SCAN's search was repeated with up to twice the starts and other random shakes. Of their 55 forms, 51 kept their energy within 0.05 eV. The other four differed by 0.3 to 0.5 eV (20 to 35% of r²SCAN's mean gap), two each way, so a search can miss a lower form. In cells four times as large, relaxed again in r²SCAN at the lower cutoff and with no new search, 55 formation energies moved by 0.13 eV, and 39 levels by 0.12 (root mean squares; both about 9% of that gap). Those of charged added O, of two holes and of two trapped electrons moved by up to 0.5. At the same structures, 16 r²SCAN levels differed in VASP by 0.04 eV, and 47 formation energies by 0.08 (root mean squares; 3 and 6% of that gap). From each method's conduction edge, 27 two-electron levels of added O, and of N, F or Cl in an O's place, lay on average 0.60 eV higher in r²SCAN than in the RPA with G₀W₀'s edge, and 0.42 higher in HSE06 (20 and 14% of G₀W₀'s gap). DD-PBE0's and HISS's differed from the RPA's by 2 and 4% of it (root mean squares). No energy or level of this defect in an amorphous film was compared with a measurement, so those and their trends with composition are unchecked. In crystals, the enthalpies of making Zn₃N₂, GaN and InN from their metals' oxides and N₂, with O₂ given off, were compared with measured ones, at 298 K and with r²SCAN's harmonic modes. HSE06's were 8% too low (0.39 eV for each N; a root mean square), which misses our bar of 0.2 eV, DD-PBE0's 8%, r²SCAN's 6% and HISS's 3%. HSE06's changes between metals were off by 22% of the measured changes, within our bar of 50%. In crystalline ZnO, the (0/−1) level's depth under the conduction edge was compared with a measured optical threshold. HSE06's was 45% too shallow (0.95 eV), which misses our bar of 0.3 eV, r²SCAN's 72%, DD-PBE0's 30% and HISS's 27%, though a threshold can overstate a level's depth. There HSE06 puts most of the neutral form's hole on N, as is observed. The level's change between oxides is unchecked. HSE06's gap of amorphous InGaZnO₄ is 21% under measured ones, and DD-PBE0's and HISS's are 8 to 9% over."], "members": [{"member": "In:Ga:Zn = 1:0:1, cooled at 10 K/ps", "note": "Over 14 of 14 sites, with a standard error of about 0.13.", "r²SCAN": 0.42, "HSE06": 1.5, "DD-PBE0": 1.86, "HISS": 1.84}, {"member": "In:Ga:Zn = 2:1:2, cooled at 10 K/ps", "note": "Over 14 of 14 sites, with a standard error of about 0.12.", "r²SCAN": 0.64, "HSE06": 1.73, "DD-PBE0": 2.19, "HISS": 2.12}, {"member": "In:Ga:Zn = 1:1:1, cooled at 10 K/ps", "note": "Over 31 of 32 sites, with a standard error of about 0.08.", "r²SCAN": 0.42, "HSE06": 1.49, "DD-PBE0": 2.0, "HISS": 1.85, "HSE06, relaxed": 1.51}, {"member": "In:Ga:Zn = 1:2:1, cooled at 10 K/ps", "note": "Over 15 of 16 sites, with a standard error of about 0.14.", "r²SCAN": 0.66, "HSE06": 1.74, "DD-PBE0": 2.31, "HISS": 2.08, "HSE06, relaxed": 1.76}, {"member": "In:Ga:Zn = 1:4:1, cooled at 10 K/ps", "note": "Over 16 of 16 sites, with a standard error of about 0.09.", "r²SCAN": 0.77, "HSE06": 1.89, "DD-PBE0": 2.53, "HISS": 2.35, "HSE06, relaxed": 1.91}], "agreement": {"margin": 0.19, "all methods": {"on_each_member's_sign": {"agree": 5, "disagree": 0}, "on_each_pair's_order": {"agree": 5, "disagree": 0, "too_close_to_tell": 5}}, "HSE06 against r²SCAN": {"on_each_member's_sign": {"agree": 5, "disagree": 0}, "on_each_pair's_order": {"agree": 6, "disagree": 0, "too_close_to_tell": 4}, "mean_difference": 1.09, "mean_absolute_difference_as_percent_of_the_mean_size": 186.9, "mean_absolute_difference_in_changes_between_members_as_percent_of_their_mean_size": null}, "DD-PBE0 against r²SCAN": {"on_each_member's_sign": {"agree": 5, "disagree": 0}, "on_each_pair's_order": {"agree": 5, "disagree": 0, "too_close_to_tell": 5}, "mean_difference": 1.6, "mean_absolute_difference_as_percent_of_the_mean_size": 274.2, "mean_absolute_difference_in_changes_between_members_as_percent_of_their_mean_size": null}, "HISS against r²SCAN": {"on_each_member's_sign": {"agree": 5, "disagree": 0}, "on_each_pair's_order": {"agree": 6, "disagree": 0, "too_close_to_tell": 4}, "mean_difference": 1.47, "mean_absolute_difference_as_percent_of_the_mean_size": 251.9, "mean_absolute_difference_in_changes_between_members_as_percent_of_their_mean_size": null}, "HSE06, relaxed against r²SCAN": {"on_each_member's_sign": {"agree": 3, "disagree": 0}, "on_each_pair's_order": {"agree": 2, "disagree": 0, "too_close_to_tell": 1}, "mean_difference": 1.11, "mean_absolute_difference_as_percent_of_the_mean_size": 180.0, "mean_absolute_difference_in_changes_between_members_as_percent_of_their_mean_size": 14.3}}}, {"quantity": "the mean over sites of the level (0/−1) over the valence edge, in eV", "methods_and_checks": ["Plane-wave PAW DFT in our DFT code, in periodic amorphous cells of about 72 metal atoms that a learned potential quenched and r²SCAN relaxed. r²SCAN found the structures, and the hybrids are single points there. DD-PBE0 has 1/ε∞ of exact exchange, and HISS is a double range-separated hybrid. Each site is an O that was chosen at random, apart from its cell's others. \"HSE06, relaxed\" is no single point, but has each structure converged again in HSE06. At each charge DFT relaxed starting structures about the site. Where a first round of those gave a form of the wanted sort, with an even number of electrons, a learned potential proposed more. The lowest form of that sort was taken, which needn't be the lowest in the cell. Where hops were searched, it then settled, step by step, into any lower minimum that it reaches with its charge kept, either over less than 0.2 eV or, if that minimum is no hop away, by a way no higher than its lowest hop. The film wasn't annealed about it. At −1 it's the ion N³⁻ at the chosen O's site, or within 2.5 Å of it. At 0 that N has one hole, and at +1 it's bonded to a neighbouring O, wherever the two then lie. A lone N with two holes, or one that is bonded to several O, wasn't searched. A single hole counts as trapped if two atoms have at least 0.45 of its spin in r²SCAN, by Hirshfeld's moments. r²SCAN tends to spread a hole, and to distort the film too little about it. It may find none where a hybrid would, and the hybrids' single points may bind one too weakly. That, or a missed form, would make the correlation energy U too low. A formation energy has the Fermi level at the same method's conduction edge, counts N from ½N₂ and O from ½O₂ at rest, and has Kumagai and Oba's correction for a charge's images. A level (q/q′) is the Fermi level at which those charges' lowest forms tie. Unless they say otherwise, levels are counted from the same method's conduction edge in the perfect cell, with its atoms at rest, so a positive one is in the band. The valence edge is that cell's highest filled level, and a level under it means that the holes would rather be in the band. Two charges' forms may lie at different places, and what is calculated from both then includes the energy of that move. A site that has no such form, as one that traps nothing, has no value. Two sites that lead to one form count once. The methods share their sites, so they can agree on a difference that is only the sites' scatter. At 30 sites of ten such defects in three compositions, r²SCAN's search was repeated with up to twice the starts and other random shakes. Of their 55 forms, 51 kept their energy within 0.05 eV. The other four differed by 0.3 to 0.5 eV (20 to 35% of r²SCAN's mean gap), two each way, so a search can miss a lower form. In cells four times as large, relaxed again in r²SCAN at the lower cutoff and with no new search, 55 formation energies moved by 0.13 eV, and 39 levels by 0.12 (root mean squares; both about 9% of that gap). Those of charged added O, of two holes and of two trapped electrons moved by up to 0.5. At the same structures, 16 r²SCAN levels differed in VASP by 0.04 eV, and 47 formation energies by 0.08 (root mean squares; 3 and 6% of that gap). From each method's conduction edge, 27 two-electron levels of added O, and of N, F or Cl in an O's place, lay on average 0.60 eV higher in r²SCAN than in the RPA with G₀W₀'s edge, and 0.42 higher in HSE06 (20 and 14% of G₀W₀'s gap). DD-PBE0's and HISS's differed from the RPA's by 2 and 4% of it (root mean squares). No energy or level of this defect in an amorphous film was compared with a measurement, so those and their trends with composition are unchecked. In crystals, the enthalpies of making Zn₃N₂, GaN and InN from their metals' oxides and N₂, with O₂ given off, were compared with measured ones, at 298 K and with r²SCAN's harmonic modes. HSE06's were 8% too low (0.39 eV for each N; a root mean square), which misses our bar of 0.2 eV, DD-PBE0's 8%, r²SCAN's 6% and HISS's 3%. HSE06's changes between metals were off by 22% of the measured changes, within our bar of 50%. In crystalline ZnO, the (0/−1) level's depth under the conduction edge was compared with a measured optical threshold. HSE06's was 45% too shallow (0.95 eV), which misses our bar of 0.3 eV, r²SCAN's 72%, DD-PBE0's 30% and HISS's 27%, though a threshold can overstate a level's depth. There HSE06 puts most of the neutral form's hole on N, as is observed. The level's change between oxides is unchecked. HSE06's gap of amorphous InGaZnO₄ is 21% under measured ones, and DD-PBE0's and HISS's are 8 to 9% over."], "members": [{"member": "In:Ga:Zn = 1:0:1, cooled at 10 K/ps", "note": "Over 14 of 14 sites, with a standard error of about 0.08.", "r²SCAN": 0.71, "HSE06": 1.48, "DD-PBE0": 1.85, "HISS": 2.09}, {"member": "In:Ga:Zn = 2:1:2, cooled at 10 K/ps", "note": "Over 12 of 14 sites, with a standard error of about 0.11.", "r²SCAN": 0.76, "HSE06": 1.54, "DD-PBE0": 2.03, "HISS": 2.16, "HSE06, relaxed": 1.56}, {"member": "In:Ga:Zn = 1:1:1, cooled at 10 K/ps", "note": "Over 32 of 32 sites, with a standard error of about 0.06.", "r²SCAN": 0.86, "HSE06": 1.65, "DD-PBE0": 2.21, "HISS": 2.28, "HSE06, relaxed": 1.67}, {"member": "In:Ga:Zn = 1:2:1, cooled at 10 K/ps", "note": "Over 15 of 16 sites, with a standard error of about 0.11.", "r²SCAN": 0.97, "HSE06": 1.78, "DD-PBE0": 2.42, "HISS": 2.43, "HSE06, relaxed": 1.79}, {"member": "In:Ga:Zn = 1:4:1, cooled at 10 K/ps", "note": "Over 16 of 16 sites, with a standard error of about 0.10.", "r²SCAN": 1.07, "HSE06": 1.88, "DD-PBE0": 2.57, "HISS": 2.51, "HSE06, relaxed": 1.9}], "agreement": {"margin": 0.16, "all methods": {"on_each_member's_sign": {"agree": 5, "disagree": 0}, "on_each_pair's_order": {"agree": 5, "disagree": 0, "too_close_to_tell": 5}}, "HSE06 against r²SCAN": {"on_each_member's_sign": {"agree": 5, "disagree": 0}, "on_each_pair's_order": {"agree": 5, "disagree": 0, "too_close_to_tell": 5}, "mean_difference": 0.792, "mean_absolute_difference_as_percent_of_the_mean_size": 90.6, "mean_absolute_difference_in_changes_between_members_as_percent_of_their_mean_size": 11.8}, "DD-PBE0 against r²SCAN": {"on_each_member's_sign": {"agree": 5, "disagree": 0}, "on_each_pair's_order": {"agree": 5, "disagree": 0, "too_close_to_tell": 5}, "mean_difference": 1.34, "mean_absolute_difference_as_percent_of_the_mean_size": 153.5, "mean_absolute_difference_in_changes_between_members_as_percent_of_their_mean_size": 96.8}, "HISS against r²SCAN": {"on_each_member's_sign": {"agree": 5, "disagree": 0}, "on_each_pair's_order": {"agree": 5, "disagree": 0, "too_close_to_tell": 5}, "mean_difference": 1.42, "mean_absolute_difference_as_percent_of_the_mean_size": 162.5, "mean_absolute_difference_in_changes_between_members_as_percent_of_their_mean_size": 21.5}, "HSE06, relaxed against r²SCAN": {"on_each_member's_sign": {"agree": 4, "disagree": 0}, "on_each_pair's_order": {"agree": 3, "disagree": 0, "too_close_to_tell": 3}, "mean_difference": 0.815, "mean_absolute_difference_as_percent_of_the_mean_size": 89.1, "mean_absolute_difference_in_changes_between_members_as_percent_of_their_mean_size": 9.6}}}, {"quantity": "the mean over sites of the correlation energy U, which is the second electron's level less the first's, in eV", "methods_and_checks": ["Plane-wave PAW DFT in our DFT code, in periodic amorphous cells of about 72 metal atoms that a learned potential quenched and r²SCAN relaxed. r²SCAN found the structures, and the hybrids are single points there. DD-PBE0 has 1/ε∞ of exact exchange, and HISS is a double range-separated hybrid. Each site is an O that was chosen at random, apart from its cell's others. \"HSE06, relaxed\" is no single point, but has each structure converged again in HSE06. At each charge DFT relaxed starting structures about the site. Where a first round of those gave a form of the wanted sort, with an even number of electrons, a learned potential proposed more. The lowest form of that sort was taken, which needn't be the lowest in the cell. Where hops were searched, it then settled, step by step, into any lower minimum that it reaches with its charge kept, either over less than 0.2 eV or, if that minimum is no hop away, by a way no higher than its lowest hop. The film wasn't annealed about it. At −1 it's the ion N³⁻ at the chosen O's site, or within 2.5 Å of it. At 0 that N has one hole, and at +1 it's bonded to a neighbouring O, wherever the two then lie. A lone N with two holes, or one that is bonded to several O, wasn't searched. A single hole counts as trapped if two atoms have at least 0.45 of its spin in r²SCAN, by Hirshfeld's moments. r²SCAN tends to spread a hole, and to distort the film too little about it. It may find none where a hybrid would, and the hybrids' single points may bind one too weakly. That, or a missed form, would make the correlation energy U too low. A formation energy has the Fermi level at the same method's conduction edge, counts N from ½N₂ and O from ½O₂ at rest, and has Kumagai and Oba's correction for a charge's images. A level (q/q′) is the Fermi level at which those charges' lowest forms tie. Unless they say otherwise, levels are counted from the same method's conduction edge in the perfect cell, with its atoms at rest, so a positive one is in the band. The valence edge is that cell's highest filled level, and a level under it means that the holes would rather be in the band. Two charges' forms may lie at different places, and what is calculated from both then includes the energy of that move. A site that has no such form, as one that traps nothing, has no value. Two sites that lead to one form count once. The methods share their sites, so they can agree on a difference that is only the sites' scatter. At 30 sites of ten such defects in three compositions, r²SCAN's search was repeated with up to twice the starts and other random shakes. Of their 55 forms, 51 kept their energy within 0.05 eV. The other four differed by 0.3 to 0.5 eV (20 to 35% of r²SCAN's mean gap), two each way, so a search can miss a lower form. In cells four times as large, relaxed again in r²SCAN at the lower cutoff and with no new search, 55 formation energies moved by 0.13 eV, and 39 levels by 0.12 (root mean squares; both about 9% of that gap). Those of charged added O, of two holes and of two trapped electrons moved by up to 0.5. At the same structures, 16 r²SCAN levels differed in VASP by 0.04 eV, and 47 formation energies by 0.08 (root mean squares; 3 and 6% of that gap). From each method's conduction edge, 27 two-electron levels of added O, and of N, F or Cl in an O's place, lay on average 0.60 eV higher in r²SCAN than in the RPA with G₀W₀'s edge, and 0.42 higher in HSE06 (20 and 14% of G₀W₀'s gap). DD-PBE0's and HISS's differed from the RPA's by 2 and 4% of it (root mean squares). No energy or level of this defect in an amorphous film was compared with a measurement, so those and their trends with composition are unchecked. In crystals, the enthalpies of making Zn₃N₂, GaN and InN from their metals' oxides and N₂, with O₂ given off, were compared with measured ones, at 298 K and with r²SCAN's harmonic modes. HSE06's were 8% too low (0.39 eV for each N; a root mean square), which misses our bar of 0.2 eV, DD-PBE0's 8%, r²SCAN's 6% and HISS's 3%. HSE06's changes between metals were off by 22% of the measured changes, within our bar of 50%. In crystalline ZnO, the (0/−1) level's depth under the conduction edge was compared with a measured optical threshold. HSE06's was 45% too shallow (0.95 eV), which misses our bar of 0.3 eV, r²SCAN's 72%, DD-PBE0's 30% and HISS's 27%, though a threshold can overstate a level's depth. There HSE06 puts most of the neutral form's hole on N, as is observed. The level's change between oxides is unchecked. HSE06's gap of amorphous InGaZnO₄ is 21% under measured ones, and DD-PBE0's and HISS's are 8 to 9% over."], "members": [{"member": "In:Ga:Zn = 1:0:1, cooled at 10 K/ps", "note": "Over 14 of 14 sites, with a standard error of about 0.15.", "r²SCAN": 0.28, "HSE06": -0.02, "DD-PBE0": -0.01, "HISS": 0.25}, {"member": "In:Ga:Zn = 2:1:2, cooled at 10 K/ps", "note": "Over 14 of 14 sites, with a standard error of about 0.14.", "r²SCAN": 0.15, "HSE06": -0.15, "DD-PBE0": -0.12, "HISS": 0.1}, {"member": "In:Ga:Zn = 1:1:1, cooled at 10 K/ps", "note": "Over 31 of 32 sites, with a standard error of about 0.10.", "r²SCAN": 0.42, "HSE06": 0.14, "DD-PBE0": 0.19, "HISS": 0.41, "HSE06, relaxed": 0.14}, {"member": "In:Ga:Zn = 1:2:1, cooled at 10 K/ps", "note": "Over 15 of 16 sites, with a standard error of about 0.21.", "r²SCAN": 0.31, "HSE06": 0.04, "DD-PBE0": 0.1, "HISS": 0.35, "HSE06, relaxed": 0.03}, {"member": "In:Ga:Zn = 1:4:1, cooled at 10 K/ps", "note": "Over 16 of 16 sites, with a standard error of about 0.16.", "r²SCAN": 0.3, "HSE06": -0.01, "DD-PBE0": 0.04, "HISS": 0.16, "HSE06, relaxed": -0.01}], "agreement": {"margin": 0.3, "all methods": {"on_each_member's_sign": {"agree": 0, "disagree": 0, "too_close_to_tell": 5}, "on_each_pair's_order": {"agree": 0, "disagree": 0, "too_close_to_tell": 10}}, "HSE06 against r²SCAN": {"on_each_member's_sign": {"agree": 0, "disagree": 0, "too_close_to_tell": 5}, "on_each_pair's_order": {"agree": 0, "disagree": 0, "too_close_to_tell": 10}, "mean_difference": -0.292, "mean_absolute_difference_as_percent_of_the_mean_size": null, "mean_absolute_difference_in_changes_between_members_as_percent_of_their_mean_size": null}, "DD-PBE0 against r²SCAN": {"on_each_member's_sign": {"agree": 0, "disagree": 0, "too_close_to_tell": 5}, "on_each_pair's_order": {"agree": 0, "disagree": 0, "too_close_to_tell": 10}, "mean_difference": -0.252, "mean_absolute_difference_as_percent_of_the_mean_size": null, "mean_absolute_difference_in_changes_between_members_as_percent_of_their_mean_size": null}, "HISS against r²SCAN": {"on_each_member's_sign": {"agree": 2, "disagree": 0, "too_close_to_tell": 3}, "on_each_pair's_order": {"agree": 0, "disagree": 0, "too_close_to_tell": 10}, "mean_difference": -0.038, "mean_absolute_difference_as_percent_of_the_mean_size": null, "mean_absolute_difference_in_changes_between_members_as_percent_of_their_mean_size": null}, "HSE06, relaxed against r²SCAN": {"on_each_member's_sign": {"agree": 0, "disagree": 0, "too_close_to_tell": 3}, "on_each_pair's_order": {"agree": 0, "disagree": 0, "too_close_to_tell": 3}, "mean_difference": -0.29, "mean_absolute_difference_as_percent_of_the_mean_size": 84.5, "mean_absolute_difference_in_changes_between_members_as_percent_of_their_mean_size": null}}}, {"quantity": "the mean over sites of the formation energy at charge +1, in eV", "methods_and_checks": ["Plane-wave PAW DFT in our DFT code, in periodic amorphous cells of about 72 metal atoms that a learned potential quenched and r²SCAN relaxed. r²SCAN found the structures, and the hybrids are single points there. DD-PBE0 has 1/ε∞ of exact exchange, and HISS is a double range-separated hybrid. Each site is an O that was chosen at random, apart from its cell's others. \"HSE06, relaxed\" is no single point, but has each structure converged again in HSE06. At each charge DFT relaxed starting structures about the site. Where a first round of those gave a form of the wanted sort, with an even number of electrons, a learned potential proposed more. The lowest form of that sort was taken, which needn't be the lowest in the cell. Where hops were searched, it then settled, step by step, into any lower minimum that it reaches with its charge kept, either over less than 0.2 eV or, if that minimum is no hop away, by a way no higher than its lowest hop. The film wasn't annealed about it. At −1 it's the ion N³⁻ at the chosen O's site, or within 2.5 Å of it. At 0 that N has one hole, and at +1 it's bonded to a neighbouring O, wherever the two then lie. A lone N with two holes, or one that is bonded to several O, wasn't searched. A single hole counts as trapped if two atoms have at least 0.45 of its spin in r²SCAN, by Hirshfeld's moments. r²SCAN tends to spread a hole, and to distort the film too little about it. It may find none where a hybrid would, and the hybrids' single points may bind one too weakly. That, or a missed form, would make the correlation energy U too low. A formation energy has the Fermi level at the same method's conduction edge, counts N from ½N₂ and O from ½O₂ at rest, and has Kumagai and Oba's correction for a charge's images. A level (q/q′) is the Fermi level at which those charges' lowest forms tie. Unless they say otherwise, levels are counted from the same method's conduction edge in the perfect cell, with its atoms at rest, so a positive one is in the band. The valence edge is that cell's highest filled level, and a level under it means that the holes would rather be in the band. Two charges' forms may lie at different places, and what is calculated from both then includes the energy of that move. A site that has no such form, as one that traps nothing, has no value. Two sites that lead to one form count once. The methods share their sites, so they can agree on a difference that is only the sites' scatter. At 30 sites of ten such defects in three compositions, r²SCAN's search was repeated with up to twice the starts and other random shakes. Of their 55 forms, 51 kept their energy within 0.05 eV. The other four differed by 0.3 to 0.5 eV (20 to 35% of r²SCAN's mean gap), two each way, so a search can miss a lower form. In cells four times as large, relaxed again in r²SCAN at the lower cutoff and with no new search, 55 formation energies moved by 0.13 eV, and 39 levels by 0.12 (root mean squares; both about 9% of that gap). Those of charged added O, of two holes and of two trapped electrons moved by up to 0.5. At the same structures, 16 r²SCAN levels differed in VASP by 0.04 eV, and 47 formation energies by 0.08 (root mean squares; 3 and 6% of that gap). From each method's conduction edge, 27 two-electron levels of added O, and of N, F or Cl in an O's place, lay on average 0.60 eV higher in r²SCAN than in the RPA with G₀W₀'s edge, and 0.42 higher in HSE06 (20 and 14% of G₀W₀'s gap). DD-PBE0's and HISS's differed from the RPA's by 2 and 4% of it (root mean squares). No energy or level of this defect in an amorphous film was compared with a measurement, so those and their trends with composition are unchecked. In crystals, the enthalpies of making Zn₃N₂, GaN and InN from their metals' oxides and N₂, with O₂ given off, were compared with measured ones, at 298 K and with r²SCAN's harmonic modes. HSE06's were 8% too low (0.39 eV for each N; a root mean square), which misses our bar of 0.2 eV, DD-PBE0's 8%, r²SCAN's 6% and HISS's 3%. HSE06's changes between metals were off by 22% of the measured changes, within our bar of 50%. In crystalline ZnO, the (0/−1) level's depth under the conduction edge was compared with a measured optical threshold. HSE06's was 45% too shallow (0.95 eV), which misses our bar of 0.3 eV, r²SCAN's 72%, DD-PBE0's 30% and HISS's 27%, though a threshold can overstate a level's depth. There HSE06 puts most of the neutral form's hole on N, as is observed. The level's change between oxides is unchecked. HSE06's gap of amorphous InGaZnO₄ is 21% under measured ones, and DD-PBE0's and HISS's are 8 to 9% over."], "members": [{"member": "In:Ga:Zn = 1:0:1, cooled at 10 K/ps", "note": "Over 13 of 14 sites, with a standard error of about 0.12.", "r²SCAN": 5.04, "HSE06": 5.15, "DD-PBE0": 5.45, "HISS": 5.81, "HSE06, relaxed": 5.17}, {"member": "In:Ga:Zn = 2:1:2, cooled at 10 K/ps", "note": "Over 13 of 14 sites, with a standard error of about 0.13.", "r²SCAN": 5.17, "HSE06": 5.29, "DD-PBE0": 5.67, "HISS": 5.92, "HSE06, relaxed": 5.3}, {"member": "In:Ga:Zn = 1:1:1, cooled at 10 K/ps", "note": "Over 31 of 32 sites, with a standard error of about 0.08.", "r²SCAN": 5.58, "HSE06": 5.72, "DD-PBE0": 6.16, "HISS": 6.35, "HSE06, relaxed": 5.74}, {"member": "In:Ga:Zn = 1:2:1, cooled at 10 K/ps", "note": "Over 16 of 16 sites, with a standard error of about 0.14.", "r²SCAN": 5.41, "HSE06": 5.57, "DD-PBE0": 6.08, "HISS": 6.25, "HSE06, relaxed": 5.59}, {"member": "In:Ga:Zn = 1:4:1, cooled at 10 K/ps", "note": "Over 16 of 16 sites, with a standard error of about 0.11.", "r²SCAN": 5.59, "HSE06": 5.72, "DD-PBE0": 6.23, "HISS": 6.29, "HSE06, relaxed": 5.74}], "agreement": {"margin": 0.19, "all methods": {"on_each_member's_sign": {"agree": 5, "disagree": 0}, "on_each_pair's_order": {"agree": 6, "disagree": 0, "too_close_to_tell": 4}}, "HSE06 against r²SCAN": {"on_each_member's_sign": {"agree": 5, "disagree": 0}, "on_each_pair's_order": {"agree": 6, "disagree": 0, "too_close_to_tell": 4}, "mean_difference": 0.132, "mean_absolute_difference_as_percent_of_the_mean_size": 2.5, "mean_absolute_difference_in_changes_between_members_as_percent_of_their_mean_size": 7.9}, "DD-PBE0 against r²SCAN": {"on_each_member's_sign": {"agree": 5, "disagree": 0}, "on_each_pair's_order": {"agree": 6, "disagree": 0, "too_close_to_tell": 4}, "mean_difference": 0.56, "mean_absolute_difference_as_percent_of_the_mean_size": 10.5, "mean_absolute_difference_in_changes_between_members_as_percent_of_their_mean_size": 43.7}, "HISS against r²SCAN": {"on_each_member's_sign": {"agree": 5, "disagree": 0}, "on_each_pair's_order": {"agree": 6, "disagree": 0, "too_close_to_tell": 4}, "mean_difference": 0.766, "mean_absolute_difference_as_percent_of_the_mean_size": 14.3, "mean_absolute_difference_in_changes_between_members_as_percent_of_their_mean_size": 19.9}, "HSE06, relaxed against r²SCAN": {"on_each_member's_sign": {"agree": 5, "disagree": 0}, "on_each_pair's_order": {"agree": 6, "disagree": 0, "too_close_to_tell": 4}, "mean_difference": 0.15, "mean_absolute_difference_as_percent_of_the_mean_size": 2.8, "mean_absolute_difference_in_changes_between_members_as_percent_of_their_mean_size": 8.6}}}, {"quantity": "the mean over sites of the formation energy at charge 0, in eV", "methods_and_checks": ["Plane-wave PAW DFT in our DFT code, in periodic amorphous cells of about 72 metal atoms that a learned potential quenched and r²SCAN relaxed. r²SCAN found the structures, and the hybrids are single points there. DD-PBE0 has 1/ε∞ of exact exchange, and HISS is a double range-separated hybrid. Each site is an O that was chosen at random, apart from its cell's others. \"HSE06, relaxed\" is no single point, but has each structure converged again in HSE06. At each charge DFT relaxed starting structures about the site. Where a first round of those gave a form of the wanted sort, with an even number of electrons, a learned potential proposed more. The lowest form of that sort was taken, which needn't be the lowest in the cell. Where hops were searched, it then settled, step by step, into any lower minimum that it reaches with its charge kept, either over less than 0.2 eV or, if that minimum is no hop away, by a way no higher than its lowest hop. The film wasn't annealed about it. At −1 it's the ion N³⁻ at the chosen O's site, or within 2.5 Å of it. At 0 that N has one hole, and at +1 it's bonded to a neighbouring O, wherever the two then lie. A lone N with two holes, or one that is bonded to several O, wasn't searched. A single hole counts as trapped if two atoms have at least 0.45 of its spin in r²SCAN, by Hirshfeld's moments. r²SCAN tends to spread a hole, and to distort the film too little about it. It may find none where a hybrid would, and the hybrids' single points may bind one too weakly. That, or a missed form, would make the correlation energy U too low. A formation energy has the Fermi level at the same method's conduction edge, counts N from ½N₂ and O from ½O₂ at rest, and has Kumagai and Oba's correction for a charge's images. A level (q/q′) is the Fermi level at which those charges' lowest forms tie. Unless they say otherwise, levels are counted from the same method's conduction edge in the perfect cell, with its atoms at rest, so a positive one is in the band. The valence edge is that cell's highest filled level, and a level under it means that the holes would rather be in the band. Two charges' forms may lie at different places, and what is calculated from both then includes the energy of that move. A site that has no such form, as one that traps nothing, has no value. Two sites that lead to one form count once. The methods share their sites, so they can agree on a difference that is only the sites' scatter. At 30 sites of ten such defects in three compositions, r²SCAN's search was repeated with up to twice the starts and other random shakes. Of their 55 forms, 51 kept their energy within 0.05 eV. The other four differed by 0.3 to 0.5 eV (20 to 35% of r²SCAN's mean gap), two each way, so a search can miss a lower form. In cells four times as large, relaxed again in r²SCAN at the lower cutoff and with no new search, 55 formation energies moved by 0.13 eV, and 39 levels by 0.12 (root mean squares; both about 9% of that gap). Those of charged added O, of two holes and of two trapped electrons moved by up to 0.5. At the same structures, 16 r²SCAN levels differed in VASP by 0.04 eV, and 47 formation energies by 0.08 (root mean squares; 3 and 6% of that gap). From each method's conduction edge, 27 two-electron levels of added O, and of N, F or Cl in an O's place, lay on average 0.60 eV higher in r²SCAN than in the RPA with G₀W₀'s edge, and 0.42 higher in HSE06 (20 and 14% of G₀W₀'s gap). DD-PBE0's and HISS's differed from the RPA's by 2 and 4% of it (root mean squares). No energy or level of this defect in an amorphous film was compared with a measurement, so those and their trends with composition are unchecked. In crystals, the enthalpies of making Zn₃N₂, GaN and InN from their metals' oxides and N₂, with O₂ given off, were compared with measured ones, at 298 K and with r²SCAN's harmonic modes. HSE06's were 8% too low (0.39 eV for each N; a root mean square), which misses our bar of 0.2 eV, DD-PBE0's 8%, r²SCAN's 6% and HISS's 3%. HSE06's changes between metals were off by 22% of the measured changes, within our bar of 50%. In crystalline ZnO, the (0/−1) level's depth under the conduction edge was compared with a measured optical threshold. HSE06's was 45% too shallow (0.95 eV), which misses our bar of 0.3 eV, r²SCAN's 72%, DD-PBE0's 30% and HISS's 27%, though a threshold can overstate a level's depth. There HSE06 puts most of the neutral form's hole on N, as is observed. The level's change between oxides is unchecked. HSE06's gap of amorphous InGaZnO₄ is 21% under measured ones, and DD-PBE0's and HISS's are 8 to 9% over."], "members": [{"member": "In:Ga:Zn = 1:0:1, cooled at 10 K/ps", "note": "Over 12 of 14 sites, with a standard error of about 0.08.", "r²SCAN": 4.6, "HSE06": 4.71, "DD-PBE0": 4.71, "HISS": 4.81, "HSE06, relaxed": 4.69}, {"member": "In:Ga:Zn = 2:1:2, cooled at 10 K/ps", "note": "Over 12 of 14 sites, with a standard error of about 0.04.", "r²SCAN": 4.63, "HSE06": 4.73, "DD-PBE0": 4.74, "HISS": 4.84, "HSE06, relaxed": 4.72}, {"member": "In:Ga:Zn = 1:1:1, cooled at 10 K/ps", "note": "Over 32 of 32 sites, with a standard error of about 0.04.", "r²SCAN": 4.62, "HSE06": 4.71, "DD-PBE0": 4.72, "HISS": 4.79, "HSE06, relaxed": 4.71}, {"member": "In:Ga:Zn = 1:2:1, cooled at 10 K/ps", "note": "Over 15 of 16 sites, with a standard error of about 0.05.", "r²SCAN": 4.51, "HSE06": 4.6, "DD-PBE0": 4.62, "HISS": 4.69, "HSE06, relaxed": 4.6}, {"member": "In:Ga:Zn = 1:4:1, cooled at 10 K/ps", "note": "Over 16 of 16 sites, with a standard error of about 0.05.", "r²SCAN": 4.55, "HSE06": 4.64, "DD-PBE0": 4.65, "HISS": 4.73, "HSE06, relaxed": 4.63}], "agreement": {"margin": 0.11, "all methods": {"on_each_member's_sign": {"agree": 5, "disagree": 0}, "on_each_pair's_order": {"agree": 1, "disagree": 0, "too_close_to_tell": 9}}, "HSE06 against r²SCAN": {"on_each_member's_sign": {"agree": 5, "disagree": 0}, "on_each_pair's_order": {"agree": 1, "disagree": 0, "too_close_to_tell": 9}, "mean_difference": 0.096, "mean_absolute_difference_as_percent_of_the_mean_size": 2.1, "mean_absolute_difference_in_changes_between_members_as_percent_of_their_mean_size": null}, "DD-PBE0 against r²SCAN": {"on_each_member's_sign": {"agree": 5, "disagree": 0}, "on_each_pair's_order": {"agree": 1, "disagree": 0, "too_close_to_tell": 9}, "mean_difference": 0.106, "mean_absolute_difference_as_percent_of_the_mean_size": 2.3, "mean_absolute_difference_in_changes_between_members_as_percent_of_their_mean_size": null}, "HISS against r²SCAN": {"on_each_member's_sign": {"agree": 5, "disagree": 0}, "on_each_pair's_order": {"agree": 1, "disagree": 0, "too_close_to_tell": 9}, "mean_difference": 0.19, "mean_absolute_difference_as_percent_of_the_mean_size": 4.1, "mean_absolute_difference_in_changes_between_members_as_percent_of_their_mean_size": null}, "HSE06, relaxed against r²SCAN": {"on_each_member's_sign": {"agree": 5, "disagree": 0}, "on_each_pair's_order": {"agree": 1, "disagree": 0, "too_close_to_tell": 9}, "mean_difference": 0.088, "mean_absolute_difference_as_percent_of_the_mean_size": 1.9, "mean_absolute_difference_in_changes_between_members_as_percent_of_their_mean_size": null}}}, {"quantity": "the mean over sites of the formation energy at charge −1, in eV", "methods_and_checks": ["Plane-wave PAW DFT in our DFT code, in periodic amorphous cells of about 72 metal atoms that a learned potential quenched and r²SCAN relaxed. r²SCAN found the structures, and the hybrids are single points there. DD-PBE0 has 1/ε∞ of exact exchange, and HISS is a double range-separated hybrid. Each site is an O that was chosen at random, apart from its cell's others. \"HSE06, relaxed\" is no single point, but has each structure converged again in HSE06. At each charge DFT relaxed starting structures about the site. Where a first round of those gave a form of the wanted sort, with an even number of electrons, a learned potential proposed more. The lowest form of that sort was taken, which needn't be the lowest in the cell. Where hops were searched, it then settled, step by step, into any lower minimum that it reaches with its charge kept, either over less than 0.2 eV or, if that minimum is no hop away, by a way no higher than its lowest hop. The film wasn't annealed about it. At −1 it's the ion N³⁻ at the chosen O's site, or within 2.5 Å of it. At 0 that N has one hole, and at +1 it's bonded to a neighbouring O, wherever the two then lie. A lone N with two holes, or one that is bonded to several O, wasn't searched. A single hole counts as trapped if two atoms have at least 0.45 of its spin in r²SCAN, by Hirshfeld's moments. r²SCAN tends to spread a hole, and to distort the film too little about it. It may find none where a hybrid would, and the hybrids' single points may bind one too weakly. That, or a missed form, would make the correlation energy U too low. A formation energy has the Fermi level at the same method's conduction edge, counts N from ½N₂ and O from ½O₂ at rest, and has Kumagai and Oba's correction for a charge's images. A level (q/q′) is the Fermi level at which those charges' lowest forms tie. Unless they say otherwise, levels are counted from the same method's conduction edge in the perfect cell, with its atoms at rest, so a positive one is in the band. The valence edge is that cell's highest filled level, and a level under it means that the holes would rather be in the band. Two charges' forms may lie at different places, and what is calculated from both then includes the energy of that move. A site that has no such form, as one that traps nothing, has no value. Two sites that lead to one form count once. The methods share their sites, so they can agree on a difference that is only the sites' scatter. At 30 sites of ten such defects in three compositions, r²SCAN's search was repeated with up to twice the starts and other random shakes. Of their 55 forms, 51 kept their energy within 0.05 eV. The other four differed by 0.3 to 0.5 eV (20 to 35% of r²SCAN's mean gap), two each way, so a search can miss a lower form. In cells four times as large, relaxed again in r²SCAN at the lower cutoff and with no new search, 55 formation energies moved by 0.13 eV, and 39 levels by 0.12 (root mean squares; both about 9% of that gap). Those of charged added O, of two holes and of two trapped electrons moved by up to 0.5. At the same structures, 16 r²SCAN levels differed in VASP by 0.04 eV, and 47 formation energies by 0.08 (root mean squares; 3 and 6% of that gap). From each method's conduction edge, 27 two-electron levels of added O, and of N, F or Cl in an O's place, lay on average 0.60 eV higher in r²SCAN than in the RPA with G₀W₀'s edge, and 0.42 higher in HSE06 (20 and 14% of G₀W₀'s gap). DD-PBE0's and HISS's differed from the RPA's by 2 and 4% of it (root mean squares). No energy or level of this defect in an amorphous film was compared with a measurement, so those and their trends with composition are unchecked. In crystals, the enthalpies of making Zn₃N₂, GaN and InN from their metals' oxides and N₂, with O₂ given off, were compared with measured ones, at 298 K and with r²SCAN's harmonic modes. HSE06's were 8% too low (0.39 eV for each N; a root mean square), which misses our bar of 0.2 eV, DD-PBE0's 8%, r²SCAN's 6% and HISS's 3%. HSE06's changes between metals were off by 22% of the measured changes, within our bar of 50%. In crystalline ZnO, the (0/−1) level's depth under the conduction edge was compared with a measured optical threshold. HSE06's was 45% too shallow (0.95 eV), which misses our bar of 0.3 eV, r²SCAN's 72%, DD-PBE0's 30% and HISS's 27%, though a threshold can overstate a level's depth. There HSE06 puts most of the neutral form's hole on N, as is observed. The level's change between oxides is unchecked. HSE06's gap of amorphous InGaZnO₄ is 21% under measured ones, and DD-PBE0's and HISS's are 8 to 9% over."], "members": [{"member": "In:Ga:Zn = 1:0:1, cooled at 10 K/ps", "note": "Over 14 of 14 sites, with a standard error of about 0.05.", "r²SCAN": 4.43, "HSE06": 4.23, "DD-PBE0": 3.95, "HISS": 4.06}, {"member": "In:Ga:Zn = 2:1:2, cooled at 10 K/ps", "note": "Over 13 of 14 sites, with a standard error of about 0.08.", "r²SCAN": 4.19, "HSE06": 3.96, "DD-PBE0": 3.62, "HISS": 3.77, "HSE06, relaxed": 3.92}, {"member": "In:Ga:Zn = 1:1:1, cooled at 10 K/ps", "note": "Over 32 of 32 sites, with a standard error of about 0.04.", "r²SCAN": 4.11, "HSE06": 3.87, "DD-PBE0": 3.49, "HISS": 3.67, "HSE06, relaxed": 3.83}, {"member": "In:Ga:Zn = 1:2:1, cooled at 10 K/ps", "note": "Over 16 of 16 sites, with a standard error of about 0.08.", "r²SCAN": 3.89, "HSE06": 3.64, "DD-PBE0": 3.23, "HISS": 3.45, "HSE06, relaxed": 3.6}, {"member": "In:Ga:Zn = 1:4:1, cooled at 10 K/ps", "note": "Over 16 of 16 sites, with a standard error of about 0.08.", "r²SCAN": 3.82, "HSE06": 3.55, "DD-PBE0": 3.11, "HISS": 3.32, "HSE06, relaxed": 3.52}], "agreement": {"margin": 0.11, "all methods": {"on_each_member's_sign": {"agree": 5, "disagree": 0}, "on_each_pair's_order": {"agree": 8, "disagree": 0, "too_close_to_tell": 2}}, "HSE06 against r²SCAN": {"on_each_member's_sign": {"agree": 5, "disagree": 0}, "on_each_pair's_order": {"agree": 8, "disagree": 0, "too_close_to_tell": 2}, "mean_difference": -0.238, "mean_absolute_difference_as_percent_of_the_mean_size": 5.8, "mean_absolute_difference_in_changes_between_members_as_percent_of_their_mean_size": 10.5}, "DD-PBE0 against r²SCAN": {"on_each_member's_sign": {"agree": 5, "disagree": 0}, "on_each_pair's_order": {"agree": 8, "disagree": 0, "too_close_to_tell": 2}, "mean_difference": -0.608, "mean_absolute_difference_as_percent_of_the_mean_size": 14.9, "mean_absolute_difference_in_changes_between_members_as_percent_of_their_mean_size": 36.2}, "HISS against r²SCAN": {"on_each_member's_sign": {"agree": 5, "disagree": 0}, "on_each_pair's_order": {"agree": 8, "disagree": 0, "too_close_to_tell": 2}, "mean_difference": -0.434, "mean_absolute_difference_as_percent_of_the_mean_size": 10.6, "mean_absolute_difference_in_changes_between_members_as_percent_of_their_mean_size": 18.4}, "HSE06, relaxed against r²SCAN": {"on_each_member's_sign": {"agree": 4, "disagree": 0}, "on_each_pair's_order": {"agree": 4, "disagree": 0, "too_close_to_tell": 2}, "mean_difference": -0.285, "mean_absolute_difference_as_percent_of_the_mean_size": 7.1, "mean_absolute_difference_in_changes_between_members_as_percent_of_their_mean_size": 7.5}}}, {"quantity": "the mean over sites of the energy of filling the same site's vacancy from ½N₂, from charge 0 to −1, with electrons at the conduction edge, in eV", "methods_and_checks": ["Plane-wave PAW DFT in our DFT code, in periodic amorphous cells of about 72 metal atoms that a learned potential quenched and r²SCAN relaxed. r²SCAN found the structures, and the hybrids are single points there. DD-PBE0 has 1/ε∞ of exact exchange, and HISS is a double range-separated hybrid. Each site is an O that was chosen at random, apart from its cell's others. \"HSE06, relaxed\" is no single point, but has each structure converged again in HSE06. At each charge DFT relaxed starting structures about the site. Where a first round of those gave a form of the wanted sort, with an even number of electrons, a learned potential proposed more. The lowest form of that sort was taken, which needn't be the lowest in the cell. Where hops were searched, it then settled, step by step, into any lower minimum that it reaches with its charge kept, either over less than 0.2 eV or, if that minimum is no hop away, by a way no higher than its lowest hop. The film wasn't annealed about it. At −1 it's the ion N³⁻ at the chosen O's site, or within 2.5 Å of it. At 0 that N has one hole, and at +1 it's bonded to a neighbouring O, wherever the two then lie. A lone N with two holes, or one that is bonded to several O, wasn't searched. A single hole counts as trapped if two atoms have at least 0.45 of its spin in r²SCAN, by Hirshfeld's moments. r²SCAN tends to spread a hole, and to distort the film too little about it. It may find none where a hybrid would, and the hybrids' single points may bind one too weakly. That, or a missed form, would make the correlation energy U too low. A formation energy has the Fermi level at the same method's conduction edge, counts N from ½N₂ and O from ½O₂ at rest, and has Kumagai and Oba's correction for a charge's images. A level (q/q′) is the Fermi level at which those charges' lowest forms tie. Unless they say otherwise, levels are counted from the same method's conduction edge in the perfect cell, with its atoms at rest, so a positive one is in the band. The valence edge is that cell's highest filled level, and a level under it means that the holes would rather be in the band. Two charges' forms may lie at different places, and what is calculated from both then includes the energy of that move. A site that has no such form, as one that traps nothing, has no value. Two sites that lead to one form count once. The methods share their sites, so they can agree on a difference that is only the sites' scatter. At 30 sites of ten such defects in three compositions, r²SCAN's search was repeated with up to twice the starts and other random shakes. Of their 55 forms, 51 kept their energy within 0.05 eV. The other four differed by 0.3 to 0.5 eV (20 to 35% of r²SCAN's mean gap), two each way, so a search can miss a lower form. In cells four times as large, relaxed again in r²SCAN at the lower cutoff and with no new search, 55 formation energies moved by 0.13 eV, and 39 levels by 0.12 (root mean squares; both about 9% of that gap). Those of charged added O, of two holes and of two trapped electrons moved by up to 0.5. At the same structures, 16 r²SCAN levels differed in VASP by 0.04 eV, and 47 formation energies by 0.08 (root mean squares; 3 and 6% of that gap). From each method's conduction edge, 27 two-electron levels of added O, and of N, F or Cl in an O's place, lay on average 0.60 eV higher in r²SCAN than in the RPA with G₀W₀'s edge, and 0.42 higher in HSE06 (20 and 14% of G₀W₀'s gap). DD-PBE0's and HISS's differed from the RPA's by 2 and 4% of it (root mean squares). No energy or level of this defect in an amorphous film was compared with a measurement, so those and their trends with composition are unchecked. In crystals, the enthalpies of making Zn₃N₂, GaN and InN from their metals' oxides and N₂, with O₂ given off, were compared with measured ones, at 298 K and with r²SCAN's harmonic modes. HSE06's were 8% too low (0.39 eV for each N; a root mean square), which misses our bar of 0.2 eV, DD-PBE0's 8%, r²SCAN's 6% and HISS's 3%. HSE06's changes between metals were off by 22% of the measured changes, within our bar of 50%. In crystalline ZnO, the (0/−1) level's depth under the conduction edge was compared with a measured optical threshold. HSE06's was 45% too shallow (0.95 eV), which misses our bar of 0.3 eV, r²SCAN's 72%, DD-PBE0's 30% and HISS's 27%, though a threshold can overstate a level's depth. There HSE06 puts most of the neutral form's hole on N, as is observed. The level's change between oxides is unchecked. HSE06's gap of amorphous InGaZnO₄ is 21% under measured ones, and DD-PBE0's and HISS's are 8 to 9% over."], "members": [{"member": "In:Ga:Zn = 1:0:1, cooled at 10 K/ps", "note": "Over 11 of 14 sites, with a standard error of about 0.11. Those that have it needn't be typical.", "r²SCAN": 1.05, "HSE06": 1.06, "DD-PBE0": 0.76, "HISS": 0.42}, {"member": "In:Ga:Zn = 2:1:2, cooled at 10 K/ps", "note": "Over 12 of 14 sites, with a standard error of about 0.14.", "r²SCAN": 0.42, "HSE06": 0.4, "DD-PBE0": 0.02, "HISS": -0.23, "HSE06, relaxed": 0.37}, {"member": "In:Ga:Zn = 1:1:1, cooled at 10 K/ps", "note": "Over 30 of 32 sites, with a standard error of about 0.08.", "r²SCAN": 0.33, "HSE06": 0.27, "DD-PBE0": -0.17, "HISS": -0.36, "HSE06, relaxed": 0.24}, {"member": "In:Ga:Zn = 1:2:1, cooled at 10 K/ps", "note": "Over 12 of 16 sites, with a standard error of about 0.11. Those that have it needn't be typical.", "r²SCAN": 0.18, "HSE06": 0.12, "DD-PBE0": -0.37, "HISS": -0.47, "HSE06, relaxed": 0.08}, {"member": "In:Ga:Zn = 1:4:1, cooled at 10 K/ps", "note": "Over 15 of 16 sites, with a standard error of about 0.15.", "r²SCAN": -0.12, "HSE06": -0.21, "DD-PBE0": -0.76, "HISS": -0.89, "HSE06, relaxed": -0.24}], "agreement": {"margin": 0.21, "all methods": {"on_each_member's_sign": {"agree": 1, "disagree": 2, "too_close_to_tell": 2}, "on_each_pair's_order": {"agree": 8, "disagree": 0, "too_close_to_tell": 2}}, "HSE06 against r²SCAN": {"on_each_member's_sign": {"agree": 3, "disagree": 0, "too_close_to_tell": 2}, "on_each_pair's_order": {"agree": 8, "disagree": 0, "too_close_to_tell": 2}, "mean_difference": -0.044, "mean_absolute_difference_as_percent_of_the_mean_size": 11.4, "mean_absolute_difference_in_changes_between_members_as_percent_of_their_mean_size": 9.3}, "DD-PBE0 against r²SCAN": {"on_each_member's_sign": {"agree": 1, "disagree": 0, "too_close_to_tell": 4}, "on_each_pair's_order": {"agree": 8, "disagree": 0, "too_close_to_tell": 2}, "mean_difference": -0.476, "mean_absolute_difference_as_percent_of_the_mean_size": 113.3, "mean_absolute_difference_in_changes_between_members_as_percent_of_their_mean_size": 32.9}, "HISS against r²SCAN": {"on_each_member's_sign": {"agree": 1, "disagree": 2, "too_close_to_tell": 2}, "on_each_pair's_order": {"agree": 8, "disagree": 0, "too_close_to_tell": 2}, "mean_difference": -0.678, "mean_absolute_difference_as_percent_of_the_mean_size": 161.4, "mean_absolute_difference_in_changes_between_members_as_percent_of_their_mean_size": 12.4}, "HSE06, relaxed against r²SCAN": {"on_each_member's_sign": {"agree": 2, "disagree": 0, "too_close_to_tell": 2}, "on_each_pair's_order": {"agree": 4, "disagree": 0, "too_close_to_tell": 2}, "mean_difference": -0.09, "mean_absolute_difference_as_percent_of_the_mean_size": 34.3, "mean_absolute_difference_in_changes_between_members_as_percent_of_their_mean_size": 12.4}}}, {"quantity": "the mean over sites of the energy of filling the same site's vacancy from ½N₂, from charge +2 to −1, with electrons at the conduction edge, in eV", "methods_and_checks": ["Plane-wave PAW DFT in our DFT code, in periodic amorphous cells of about 72 metal atoms that a learned potential quenched and r²SCAN relaxed. r²SCAN found the structures, and the hybrids are single points there. DD-PBE0 has 1/ε∞ of exact exchange, and HISS is a double range-separated hybrid. Each site is an O that was chosen at random, apart from its cell's others. \"HSE06, relaxed\" is no single point, but has each structure converged again in HSE06. At each charge DFT relaxed starting structures about the site. Where a first round of those gave a form of the wanted sort, with an even number of electrons, a learned potential proposed more. The lowest form of that sort was taken, which needn't be the lowest in the cell. Where hops were searched, it then settled, step by step, into any lower minimum that it reaches with its charge kept, either over less than 0.2 eV or, if that minimum is no hop away, by a way no higher than its lowest hop. The film wasn't annealed about it. At −1 it's the ion N³⁻ at the chosen O's site, or within 2.5 Å of it. At 0 that N has one hole, and at +1 it's bonded to a neighbouring O, wherever the two then lie. A lone N with two holes, or one that is bonded to several O, wasn't searched. A single hole counts as trapped if two atoms have at least 0.45 of its spin in r²SCAN, by Hirshfeld's moments. r²SCAN tends to spread a hole, and to distort the film too little about it. It may find none where a hybrid would, and the hybrids' single points may bind one too weakly. That, or a missed form, would make the correlation energy U too low. A formation energy has the Fermi level at the same method's conduction edge, counts N from ½N₂ and O from ½O₂ at rest, and has Kumagai and Oba's correction for a charge's images. A level (q/q′) is the Fermi level at which those charges' lowest forms tie. Unless they say otherwise, levels are counted from the same method's conduction edge in the perfect cell, with its atoms at rest, so a positive one is in the band. The valence edge is that cell's highest filled level, and a level under it means that the holes would rather be in the band. Two charges' forms may lie at different places, and what is calculated from both then includes the energy of that move. A site that has no such form, as one that traps nothing, has no value. Two sites that lead to one form count once. The methods share their sites, so they can agree on a difference that is only the sites' scatter. At 30 sites of ten such defects in three compositions, r²SCAN's search was repeated with up to twice the starts and other random shakes. Of their 55 forms, 51 kept their energy within 0.05 eV. The other four differed by 0.3 to 0.5 eV (20 to 35% of r²SCAN's mean gap), two each way, so a search can miss a lower form. In cells four times as large, relaxed again in r²SCAN at the lower cutoff and with no new search, 55 formation energies moved by 0.13 eV, and 39 levels by 0.12 (root mean squares; both about 9% of that gap). Those of charged added O, of two holes and of two trapped electrons moved by up to 0.5. At the same structures, 16 r²SCAN levels differed in VASP by 0.04 eV, and 47 formation energies by 0.08 (root mean squares; 3 and 6% of that gap). From each method's conduction edge, 27 two-electron levels of added O, and of N, F or Cl in an O's place, lay on average 0.60 eV higher in r²SCAN than in the RPA with G₀W₀'s edge, and 0.42 higher in HSE06 (20 and 14% of G₀W₀'s gap). DD-PBE0's and HISS's differed from the RPA's by 2 and 4% of it (root mean squares). No energy or level of this defect in an amorphous film was compared with a measurement, so those and their trends with composition are unchecked. In crystals, the enthalpies of making Zn₃N₂, GaN and InN from their metals' oxides and N₂, with O₂ given off, were compared with measured ones, at 298 K and with r²SCAN's harmonic modes. HSE06's were 8% too low (0.39 eV for each N; a root mean square), which misses our bar of 0.2 eV, DD-PBE0's 8%, r²SCAN's 6% and HISS's 3%. HSE06's changes between metals were off by 22% of the measured changes, within our bar of 50%. In crystalline ZnO, the (0/−1) level's depth under the conduction edge was compared with a measured optical threshold. HSE06's was 45% too shallow (0.95 eV), which misses our bar of 0.3 eV, r²SCAN's 72%, DD-PBE0's 30% and HISS's 27%, though a threshold can overstate a level's depth. There HSE06 puts most of the neutral form's hole on N, as is observed. The level's change between oxides is unchecked. HSE06's gap of amorphous InGaZnO₄ is 21% under measured ones, and DD-PBE0's and HISS's are 8 to 9% over."], "members": [{"member": "In:Ga:Zn = 1:0:1, cooled at 10 K/ps", "note": "Over 13 of 14 sites, with a standard error of about 0.16.", "r²SCAN": 1.74, "HSE06": 1.4, "DD-PBE0": 0.51, "HISS": 0.13}, {"member": "In:Ga:Zn = 2:1:2, cooled at 10 K/ps", "note": "Over 13 of 14 sites, with a standard error of about 0.22.", "r²SCAN": 0.94, "HSE06": 0.56, "DD-PBE0": -0.53, "HISS": -0.66}, {"member": "In:Ga:Zn = 1:1:1, cooled at 10 K/ps", "note": "Over 29 of 32 sites, with a standard error of about 0.12.", "r²SCAN": 0.64, "HSE06": 0.17, "DD-PBE0": -1.06, "HISS": -1.1, "HSE06, relaxed": 0.07}, {"member": "In:Ga:Zn = 1:2:1, cooled at 10 K/ps", "note": "Over 12 of 16 sites, with a standard error of about 0.17. Those that have it needn't be typical.", "r²SCAN": 0.27, "HSE06": -0.22, "DD-PBE0": -1.58, "HISS": -1.46, "HSE06, relaxed": -0.33}, {"member": "In:Ga:Zn = 1:4:1, cooled at 10 K/ps", "note": "Over 15 of 16 sites, with a standard error of about 0.19.", "r²SCAN": -0.28, "HSE06": -0.79, "DD-PBE0": -2.25, "HISS": -2.09, "HSE06, relaxed": -0.88}], "agreement": {"margin": 0.32, "all methods": {"on_each_member's_sign": {"agree": 0, "disagree": 2, "too_close_to_tell": 3}, "on_each_pair's_order": {"agree": 9, "disagree": 0, "too_close_to_tell": 1}}, "HSE06 against r²SCAN": {"on_each_member's_sign": {"agree": 2, "disagree": 0, "too_close_to_tell": 3}, "on_each_pair's_order": {"agree": 9, "disagree": 0, "too_close_to_tell": 1}, "mean_difference": -0.438, "mean_absolute_difference_as_percent_of_the_mean_size": 56.6, "mean_absolute_difference_in_changes_between_members_as_percent_of_their_mean_size": 9.6}, "DD-PBE0 against r²SCAN": {"on_each_member's_sign": {"agree": 1, "disagree": 2, "too_close_to_tell": 2}, "on_each_pair's_order": {"agree": 9, "disagree": 0, "too_close_to_tell": 1}, "mean_difference": -1.64, "mean_absolute_difference_as_percent_of_the_mean_size": 212.4, "mean_absolute_difference_in_changes_between_members_as_percent_of_their_mean_size": 39.5}, "HISS against r²SCAN": {"on_each_member's_sign": {"agree": 0, "disagree": 2, "too_close_to_tell": 3}, "on_each_pair's_order": {"agree": 9, "disagree": 0, "too_close_to_tell": 1}, "mean_difference": -1.7, "mean_absolute_difference_as_percent_of_the_mean_size": 219.4, "mean_absolute_difference_in_changes_between_members_as_percent_of_their_mean_size": 11.7}, "HSE06, relaxed against r²SCAN": {"on_each_member's_sign": {"agree": 0, "disagree": 0, "too_close_to_tell": 3}, "on_each_pair's_order": {"agree": 3, "disagree": 0}, "mean_difference": -0.59, "mean_absolute_difference_as_percent_of_the_mean_size": 148.7, "mean_absolute_difference_in_changes_between_members_as_percent_of_their_mean_size": 3.3}}}]}